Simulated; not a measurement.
{"formula": "BaB2Se4", "space_group": "Cc", "property": "piezoelectric response", "method": {"name": "r²SCAN+rVV10, from the Berry phases and stresses of strained cells, the Born charges and the vibrations at Γ, at 0 K, with the response to a field in r²SCAN", "program": "dft", "known_error": "In our tests of r²SCAN on three crystals like wurtzite, d₃₃ was 2 to 20% from the measured one, and a soft crystal's coefficients, or those whose electrons' and atoms' parts largely cancel, can be much further off."}, "notes": ["The coefficients are the independent ones of one domain, in Voigt's notation, with x along a and y in the plane of a and b. e is for a held strain, and d for a free crystal. Both change sign in the inverted crystal.", "The remaining notes are on the crystal's structure and ground state.", "The gap in r²SCAN+rVV10 is typically 20 to 30% too narrow, by our tests."], "values": {"largest_longitudinal_e_C_per_m2": 0.41, "largest_longitudinal_d_pC_per_N": 24.3, "largest_shear_d_pC_per_N": 33.0, "size_of_hydrostatic_d_pC_per_N": 7.5, "largest_longitudinal_g_mV_m_per_N": 260, "largest_thickness_coupling_k2_percent": 5.8, "largest_shear_thickness_coupling_k2_percent": 10.9, "largest_clamped_film_e31f_C_per_m2": 0.53, "largest_harvesting_figure_GPa": 3.3, "e_C_per_m2": {"e11": -0.05, "e12": -0.28, "e13": 0.0, "e15": 0.2, "e24": -0.07, "e26": -0.26, "e31": 0.09, "e32": -0.12, "e33": 0.33, "e35": 0.14}, "d_pC_per_N": {"d11": 3.2, "d12": -9.9, "d13": 7.7, "d15": 17.2, "d24": -5.6, "d26": -16.8, "d31": 3.5, "d32": -9.3, "d33": 13.1, "d35": 20.5}, "elastic_constants_GPa": {"C11": 48.0, "C12": 23.3, "C13": 25.4, "C22": 50.2, "C23": 23.2, "C33": 71.6, "C44": 23.2, "C55": 22.6, "C66": 16.8, "C15": -9.7, "C25": -2.0, "C35": -23.7, "C46": -3.4}}, "structure": {"cell": {"a": 6.927, "b": 16.517, "c": 6.38, "beta": 112.34}, "sites": [["Ba", "4a", 0, 0.1556, 0], ["B", "4a", 0.0821, 0.4798, 0.9101], ["B", "4a", 0.3109, 0.1352, 0.588], ["Se", "4a", 0.105, 0.2191, 0.5301], ["Se", "4a", 0.2712, 0.4854, 0.7311], ["Se", "4a", 0.3088, 0.0475, 0.7906], ["Se", "4a", 0.4904, 0.1399, 0.4133]], "relaxed_in": "r²SCAN+rVV10", "starting_structure": "a guess, made by putting other elements into another crystal's structure, and relaxing or resizing it with learned potentials"}, "ground_state": {"method": "r²SCAN+rVV10", "program": "dft", "energy_above_hull_meV_per_atom": 0, "magnetic_order": "none"}, "notes_on_the_results": {"notes": ["The longitudinal e is largest in size along (x, y, z) = (0.47, 0.00, 0.88), at +0.41 C/m². Of that, −0.18 comes from the electrons with the atoms held, and +0.59 from the atoms' shifts, to which the vibration at 81 cm⁻¹ (59% Se and 40% Ba, by kinetic energy) gives +0.32.", "A plate's most nearly longitudinal thickness vibration has a coupling k² of up to 5.8%, with the plate's normal along (x, y, z) = (0.62, 0.00, 0.78). Along it, the static permittivity with the cell held is 9.1, and the stiffness against stretching is 32 GPa. A shear thickness vibration's k² is up to 10.9%, with the normal along (x, y, z) = (0.66, 0.47, 0.59). Its motion is along (x, y, z) = (−0.36, 0.75, −0.55), with an e of 0.32 C/m² in size and a stiffness at zero field of 10.2 GPa. The static permittivity along that normal is 9.5.", "In a film that its substrate holds in the plane, the transverse coefficient e₃₁,f, which is the charge on its faces for a stretch in the plane, is up to 0.53 C/m² in size, with the film's normal along (x, y, z) = (0.68, 0.00, 0.73). With that normal, e₃₁,f is −0.53 C/m² for a stretch along (x, y, z) = (0.00, 1.00, 0.00), against −0.42 for one across that. Of the −0.53, +0.20 comes from the electrons with the atoms held, and −0.73 from the atoms' shifts. The harvesting figure e₃₁,f²/ε is up to 3.3 GPa, with the normal along (x, y, z) = (0.66, 0.00, 0.75), where the film's relative permittivity is 9.6.", "In size, the largest longitudinal d is 24.3 pC/N, along (x, y, z) = (0.57, 0.00, 0.82). The largest voltage coefficient g of a plate with electrodes on its faces, which is d over the free crystal's permittivity, both along its normal, is 260 mV m/N, along (x, y, z) = (0.55, 0.00, 0.83). The largest shear coefficient of any cut is 33.0 pC/N in size, with the field along (x, y, z) = (0.62, 0.53, 0.58), and the shear in a plane that contains the field. The hydrostatic coefficient, which is the polarisation that an equal pressure on all sides gives, is 7.5 pC/N in size."]}, "run_times": {"this_property": ["r²SCAN+rVV10 finite-difference Γ-point phonons with their ground state (14 atoms, 48 k-points): 3.3 min on 16 vCPUs (AMD EPYC).", "r²SCAN DFPT permittivity and Born charges with their ground state (14 atoms, 48 k-points, further k-points of its own for the field's response): 35 s on 16 vCPUs (AMD EPYC).", "r²SCAN+rVV10 single point with Berry-phase polarisation, 5 runs (14 atoms, 4×4×4 k-mesh): 28 to 32 s each on 4 vCPUs (AMD EPYC), summing to 2.5 min.", "r²SCAN+rVV10 single point with Berry-phase polarisation, 4 runs (14 atoms, 4×4×4 k-mesh): 12 to 15 s each on 16 vCPUs (AMD EPYC), summing to 54 s.", "Together these used 87 vCPU-minutes."]}}